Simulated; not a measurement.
{"formula": "Sc4BCl6", "space_group": "Pbam", "property": "lattice thermal conductivity", "of": {"temperature_K": 300}, "method": {"name": "the phonons' Boltzmann equation with three-phonon, four-phonon and isotope scattering but none by electrons, and wave-like tunnelling between branches, on forces from r²SCAN", "program": "The DFT code, phono3py 4.13 and FourPhonon 1.3, with our own scripts for the force constants", "known_error": "In our test on six metals, against the lattice's part in published calculations that have the electrons' scattering, three came within 15% and three were about 2 to 4 times too high, and four carbides and nitrides that we checked for their high values were 4 to 9 times too high."}, "notes": ["The conductivity is a mean over directions, for the perfect lattice as it is at 0 K, whether or not that survives to this temperature.", "The force constants were fitted to the forces in 64 randomly displaced supercells, without the long-range forces of Born charges, which need a gap.", "In r²SCAN the crystal has no gap, or one of under 0.1 eV. Heat that electrons carry, which is most of a good metal's, is left out, and so is their scattering of phonons. In our test, InAs, InSb and black phosphorus, whose calculated gaps are under 0.1 eV, came within 13% of their measured conductivities. Cu, TiC and θ-TaN came within 15% of the lattice's part in published calculations that have that scattering, but W was 4 times as high. Al was about 2 to 3.5 times as high as published even without it. TiN, HfN, TaC and NbC, which were checked for their high values, were 4 to 9 times as high as published lattice parts.", "The strongest bonds set the cubic forces' share, which says little of a loosely held atom.", "The carriers' medians are weighted by the heat that each mode carries, and that of the free path needn't be the product of the other two. These medians follow whichever modes still carry the heat, so more scattering can raise them.", "The carriers' speed along a direction is only its part that way, and the figures that name no direction are of the mean.", "Branches are counted from the lowest at each wavevector.", "The phonons' mesh has 325 wavevectors, and a listed mode's share of the heat is that of all its equivalent wavevectors together. The modes nearest Γ also stand for the longer waves that the mesh misses, so their shares, and those of the lowest frequencies, depend on the mesh.", "Tunnelling between branches is in the conductivity, and is left out of the shares of the heat and of the medians.", "An element's sites are numbered in the order in which the structure lists them.", "The heat capacity and the diffusivity too are the vibrations' alone.", "The supercells' electrons are smeared by 0.2 eV, which weakens any anomaly that comes from the Fermi surface.", "Wavevectors q are in the reciprocal axes of the conventional cell."], "caution": "Some of these results are doubtful; see the notes after them.", "values": {"conductivity_W_per_m_K": 4.6, "conductivity_by_axis_W_per_m_K": {"a": 2.1, "b": 2.2, "c": 9.6}, "isotopically_pure_conductivity_W_per_m_K": 4.8, "conductivity_in_100_nm_grains_W_per_m_K": 3.3, "conductivity_by_axis_within_one_100_nm_grain_W_per_m_K": {"a": 1.3, "b": 1.4, "c": 7.2}, "frequency_below_which_heat_is_carried_in_100_nm_grains_cm-1": {"50%": 82, "90%": 184}, "percent_of_heat_by_the_lowest_three_branches_in_100_nm_grains": 33, "lattice_thermal_diffusivity_mm2_per_s": 3.0, "isochoric_heat_capacity_MJ_per_m3_K": 1.55, "heat_carriers": {"median_free_path_nm": 26, "median_speed_km_per_s": 2.5, "median_lifetime_ps": 8.8, "percent_of_heat_capacity_that_carries_half_the_heat": 2.0}, "heat_carriers_along_the_best_direction": {"median_speed_km_per_s": 2.3, "median_lifetime_ps": 8.0, "percent_of_heat_capacity_that_carries_half_the_heat": 2.4}, "heat_carriers_along_the_worst_direction": {"median_speed_km_per_s": 1.7, "median_lifetime_ps": 21, "percent_of_heat_capacity_that_carries_half_the_heat": 0.28}, "frequency_below_which_heat_is_carried_cm-1": {"50%": 64, "90%": 156}, "percent_of_heat_by_frequency_cm-1": {"0 to 25": 11, "25 to 50": 29, "50 to 75": 16, "75 to 100": 17, "100 to 125": 10, "125 to 150": 7, "150 to 175": 3, "175 to 200": 2, "200 to 225": 1, "over 225": 5}, "percent_of_heat_by_branch": {"1": 19, "2": 12, "3": 8, "4": 15, "5": 7, "6": 6, "7 to 66": 33}, "modes_that_carry_the_most_heat": [{"branch": 4, "at": "q = (0, 0, 1/13)", "equivalent_wavevectors": 2, "frequency_cm-1": 42, "speed_km_per_s": 5.7, "lifetime_ps": 33, "percent_of_heat": 2.6}, {"branch": 4, "at": "q = (0, 1/5, 1/13)", "equivalent_wavevectors": 4, "frequency_cm-1": 46, "speed_km_per_s": 5.2, "lifetime_ps": 22, "percent_of_heat": 2.1}, {"branch": 4, "at": "q = (1/5, 0, 1/13)", "equivalent_wavevectors": 4, "frequency_cm-1": 46, "speed_km_per_s": 5.1, "lifetime_ps": 21, "percent_of_heat": 2.0}, {"branch": 1, "at": "q = (1/5, 1/5, 0)", "equivalent_wavevectors": 4, "frequency_cm-1": 14, "speed_km_per_s": 2.0, "lifetime_ps": 150, "percent_of_heat": 2.0}, {"branch": 1, "at": "q = (1/5, 1/5, 1/13)", "equivalent_wavevectors": 8, "frequency_cm-1": 25, "speed_km_per_s": 2.8, "lifetime_ps": 38, "percent_of_heat": 1.9}, {"branch": 4, "at": "q = (1/5, 1/5, 1/13)", "equivalent_wavevectors": 8, "frequency_cm-1": 50, "speed_km_per_s": 4.2, "lifetime_ps": 14, "percent_of_heat": 1.6}, {"branch": 1, "at": "q = (1/5, 0, 1/13)", "equivalent_wavevectors": 4, "frequency_cm-1": 25, "speed_km_per_s": 2.9, "lifetime_ps": 41, "percent_of_heat": 1.3}, {"branch": 1, "at": "q = (0, 1/5, 1/13)", "equivalent_wavevectors": 4, "frequency_cm-1": 27, "speed_km_per_s": 2.9, "lifetime_ps": 36, "percent_of_heat": 1.1}], "heat_capacity_weighted_anharmonic_linewidth_percent_of_frequency": 1.1, "cubic_forces_at_classical_thermal_displacements_percent_of_harmonic": 18, "four_phonon_percent_of_heat_carrying_phonons_scattering": 6, "tunnelling_percent_of_conductivity": 3}, "structure": {"cell": {"a": 11.987, "b": 12.188, "c": 3.6}, "sites": [["Sc", "4g", 0.1311, 0.1412, 0], ["Sc", "4h", 0.0993, 0.9108, 0.5], ["B", "2a", 0, 0, 0], ["Cl", "4g", 0.218, 0.805, 0], ["Cl", "4h", 0.0341, 0.2577, 0.5], ["Cl", "4h", 0.2422, 0.5569, 0.5]], "relaxed_in": "r²SCAN", "starting_structure": "a measured one from the Crystallography Open Database"}, "ground_state": {"method": "r²SCAN", "program": "dft", "energy_above_hull_meV_per_atom": 0, "magnetic_order": "none"}, "notes_on_the_results": {"notes": ["The conductivity would be 7% higher without four-phonon scattering, and 1% lower in the relaxation-time approximation.", "Our own correction for the longest sound waves, which phono3py's mesh samples poorly, gives 10% of the conductivity.", "The grains' walls are taken to scatter every phonon. The conductivity in grains includes 0.15 W/(m K) of tunnelling, which was calculated again with the walls' scattering added to the modes' widths. The values by axis within one grain include tunnelling.", "Tunnelling isn't calculated again for the mean values without four-phonon scattering and with one isotope of each element, but is held at 0.15 W/(m K).", "By the fitted force constants, the lowest optical mode at Γ is 15 cm⁻¹, with 79% of its kinetic energy on Cl (37% on Cl1 and 21% on Cl3) and 21% on Sc (14% on Sc1); and the lowest mode of the waves that double the cell, at q = (1/2, 1/2, 0), is 31 cm⁻¹, with 50% of its kinetic energy on Sc (26% on Sc2 and 24% on Sc1) and 47% on Cl (17% on Cl2 and 17% on Cl3). Under 40 cm⁻¹ the fit can be off by tens of cm⁻¹, and can hide a weak instability. A mode can be low because its atoms are heavy, so these shares needn't show which atom is held most loosely.", "In its harmonic spectrum, by frozen waves, a mode at Γ or on the zone's boundary is too soft, beside the calculation's noise, to be sure of its frequency or that it's real.", "The remaining notes are on the crystal's structure and ground state.", "The ground state's Fermi level lies about 0.2 eV above a gap of about 0.5 eV, with 2 electrons between them for every 22 atoms."]}, "run_times": {"this_property": ["Drawing of randomly displaced supercells: 1 s on 4 vCPUs (AMD EPYC).", "r²SCAN single point, 68 runs: from 21 s (66 atoms, 12 k-points) to 1.8 min (110 atoms, 18 k-points) on 16 vCPUs (AMD EPYC), summing to 54 min.", "phono3py and FourPhonon, phonon Boltzmann transport with three-phonon scattering and randomly sampled four-phonon processes, after a fit of force constants to given forces (22 atoms, 325 three-phonon q-points): 3.5 min on 16 vCPUs (AMD EPYC).", "Together these used 15 vCPU-hours."]}}